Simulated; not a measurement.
{"material": "amorphous SiO₂/largely crystalline HfO₂ with an oxide layer of 75% Ba and 25% Rb", "family": "dipole layers between amorphous silica and largely crystalline hafnia", "design": {"dopant": "Ba", "codopant": "Rb", "share": 25}, "added_cations_1e14_per_cm2": {"Ba": 5.44, "Rb": 1.81}, "method": "Learned potentials made this structure. NEP89 quenched the two films, and PET-MAD relaxed them, and then, with every mass set to 25 u, melted the middle of the stack at 5000 K, held it at 3200 K for 4.5 ps, cooled it to 1400 K in 9 ps and then to 100 K, and relaxed it. r²SCAN at 500 eV (PAW, Γ point, dipole correction) then relaxed it for up to 12 steps, towards 0.12 eV/Å. Atoms tagged 0 stayed where the potentials put them, and those tagged 2 moved as one body. The undoped stacks' and crystalline oxides' values were calculated beforehand in the DFT code, with the same PAW files. A threshold shift is the vacuum step of a blank, which is the same stack with a layer of HfO₂, less this stack's.", "check_against_measurements": "This method missed its check: for six elements, differences between mean shifts were 0.32 V off, where 0.25 was allowed and predicting no change gives 0.44. That supports a large change's direction, and not its size. The other quantities are unchecked. No measured shift was compared for Ba. No measured shift was compared for Rb.", "limits": "There is no silicon channel, gate metal or fixed charge, and the layer was put at the interface by hand. The potentials have no explicit long-range electrostatics. PET-MAD's energies favour large dipoles more than r²SCAN's do, so it probably exaggerates differences between layers. The slab's free faces can set its gap. The melt's height is fixed by an assumed volume for each oxide, which the added thickness mostly repeats.", "note": "This is one small glass. Its step scatters from glass to glass by 0.6 to 1.2 V, depending on the layer, so only the mean of many is a prediction. A state's shares are as the DFT code divides it among the atoms, and another division would give other shares.", "zero_of_the_shifts": "The blank only adds HfO₂ to HfO₂, which should shift nothing, yet its vacuum step lies 0.26 ± 0.05 V from that of the stack with no layer, for an unknown cause. So the zero of these shifts is unsure by about that much, and those from the blank were mostly more negative than the measured ones.", "threshold_shift_of_all_cells_V": {"mean": -1.419, "standard_error": 0.091, "cells": 123, "mean_from_the_stack_with_no_layer": -1.155}, "r2SCAN": {"vacuum_step_hafnia_less_silica_eV": 0.982, "slab_gap_eV": 2.147, "highest_filled_state_shares": {"O": 0.94, "Si": 0.0, "Hf": 0.05, "Ba": 0.01, "Rb": 0.0}, "lowest_empty_state_shares": {"O": 0.54, "Si": 0.44, "Hf": 0.0, "Ba": 0.01, "Rb": 0.01}, "threshold_shift_V": -2.909, "largest_force_left_eV_per_angstrom": 0.119, "dopants": {"Ba": {"effective_coordination_number": 5.8, "oxygen_bond_angstrom": 2.737, "share_of_its_oxygens_on_Si": 0.39, "share_of_its_oxygens_on_Hf": 0.67}, "Rb": {"effective_coordination_number": 6.13, "oxygen_bond_angstrom": 2.919, "share_of_its_oxygens_on_Si": 0.83, "share_of_its_oxygens_on_Hf": 0.17}}, "Si_O_Si_bridges": 43, "oxygens_on_one_Si": 9, "O_O_bonds": 0}, "structure_from_the_learned_potentials": {"cell_angstrom": [10.5, 10.5, 30.0], "elements": "O O O O Si O O Si Si Si O O Si O O O O Si Si O O O O O Si Si O Si O O O O O Si Si Si O Si Si Si Si O O O O O O Si O O O O O O O O O O Si Si Si O O Si O O Si O O O Si O O O O O Hf O O Hf O O O O Hf O O O O O O O Hf O Hf O Hf O O Hf O O Hf Hf Hf Hf O Hf Hf O O Hf O O Hf O O O O O O Hf Hf O Hf O O O O O Hf Hf Hf O O Hf O Hf O O Hf O O O Ba Ba Ba O O Rb O O O Ba Rb O O Ba Ba", "tags": "101101000001100010010001011001010111111110001101100101011110111010010001211112222122122111112211122211121112211212122121211121121212222212211222111111111111111", "positions_angstrom": [[2.423, 6.754, 10.575], [8.428, 9.501, 7.573], [1.222, 2.439, 9.783], [1.278, 3.548, 12.179], [6.46, 1.243, 6.096], [8.666, 7.57, 12.115], [7.334, 5.438, 5.813], [0.918, 10.482, 6.61], [5.293, 10.36, 8.341], [8.407, 6.592, 6.272], [3.147, 2.494, 6.179], [1.379, 6.132, 12.87], [7.335, 7.969, 11.424], [2.041, 4.934, 6.15], [6.105, 4.55, 8.063], [6.341, 0.931, 7.689], [5.234, 0.082, 9.952], [0.314, 2.493, 8.423], [7.405, 8.448, 8.268], [2.145, 9.842, 10.154], [0.814, 1.424, 7.333], [8.409, 8.034, 5.441], [5.873, 8.886, 7.88], [5.011, 3.739, 10.565], [0.693, 5.272, 7.017], [6.33, 0.202, 11.178], [6.27, 1.319, 12.374], [3.574, 0.929, 6.225], [9.287, 2.164, 8.816], [6.012, 7.496, 14.191], [3.861, 0.274, 7.7], [3.84, 0.06, 12.34], [2.281, 0.068, 5.712], [0.755, 9.413, 9.422], [2.433, 7.147, 12.176], [0.395, 4.999, 12.241], [5.572, 4.948, 13.475], [0.983, 6.541, 9.81], [9.098, 1.158, 10.093], [6.261, 4.249, 14.847], [2.449, 10.127, 11.745], [7.872, 6.982, 7.764], [10.147, 10.115, 5.662], [5.003, 0.852, 5.426], [6.583, 9.334, 11.955], [0.235, 7.96, 9.874], [0.218, 3.897, 7.682], [6.681, 1.315, 14.001], [1.493, 0.969, 12.074], [9.927, 5.966, 6.246], [1.153, 6.205, 8.245], [6.187, 6.76, 11.59], [7.592, 0.254, 5.436], [2.006, 8.697, 12.466], [3.555, 4.084, 8.19], [7.598, 0.745, 10.305], [3.86, 6.865, 12.838], [5.282, 1.046, 14.781], [0.781, 2.228, 11.357], [6.264, 4.364, 6.431], [5.463, 6.557, 13.064], [10.098, 10.426, 9.899], [0.185, 5.379, 10.627], [4.898, 4.13, 9.104], [9.665, 2.033, 11.373], [6.743, 2.852, 5.982], [3.355, 4.049, 6.564], [9.598, 4.773, 13.062], [0.94, 9.397, 7.814], [4.732, 4.597, 5.876], [8.635, 9.6, 5.964], [7.506, 8.339, 9.841], [4.553, 9.632, 22.758], [0.59, 0.98, 20.681], [7.356, 6.052, 18.965], [8.561, 9.683, 18.948], [9.848, 6.205, 20.351], [7.322, 0.886, 24.518], [2.024, 9.631, 22.552], [0.782, 2.633, 24.14], [7.322, 7.888, 24.53], [6.123, 4.164, 20.645], [7.321, 4.381, 24.524], [4.878, 4.387, 24.567], [4.852, 2.696, 20.398], [4.878, 7.881, 24.569], [4.557, 2.635, 22.753], [0.775, 7.679, 20.701], [5.97, 0.922, 20.18], [8.891, 4.577, 20.983], [3.275, 4.104, 20.887], [4.674, 2.892, 18.45], [6.027, 2.633, 24.147], [9.8, 9.632, 22.761], [5.118, 1.898, 16.793], [4.94, 3.643, 15.66], [8.243, 10.389, 16.508], [4.88, 0.885, 24.569], [7.273, 6.141, 22.569], [6.025, 9.632, 24.15], [3.506, 0.725, 16.931], [3.624, 7.76, 21.023], [1.368, 0.491, 17.315], [0.776, 6.133, 24.143], [1.658, 2.58, 20.395], [10.337, 9.61, 20.449], [8.694, 0.572, 20.995], [3.439, 7.883, 23.038], [6.021, 6.134, 24.15], [10.036, 0.901, 16.681], [1.618, 2.314, 18.394], [8.686, 7.885, 23.051], [7.0, 1.398, 17.18], [7.271, 9.634, 22.565], [5.944, 6.12, 20.3], [4.556, 6.135, 22.75], [10.134, 4.387, 24.571], [9.277, 8.557, 16.579], [2.075, 7.886, 24.516], [4.317, 5.886, 19.285], [9.802, 6.136, 22.757], [2.499, 6.285, 20.288], [7.151, 9.877, 20.515], [3.298, 1.342, 20.768], [3.442, 4.384, 23.035], [0.966, 9.691, 18.745], [9.741, 6.96, 18.496], [2.028, 2.636, 22.552], [6.241, 8.273, 19.702], [2.075, 4.38, 24.509], [7.865, 7.872, 18.193], [3.444, 0.883, 23.035], [8.69, 4.385, 23.05], [10.135, 0.884, 24.569], [9.804, 2.637, 22.757], [0.78, 9.631, 24.142], [0.92, 4.864, 20.008], [8.692, 0.884, 23.047], [2.075, 0.881, 24.506], [7.852, 0.372, 14.555], [0.724, 7.744, 17.185], [2.026, 6.14, 22.556], [10.133, 7.881, 24.574], [7.277, 2.639, 22.563], [3.776, 9.535, 19.365], [8.814, 6.931, 14.5], [4.16, 9.173, 14.935], [7.331, 5.093, 15.606], [2.181, 7.057, 18.441], [9.608, 3.381, 15.384], [0.891, 6.193, 16.078], [8.728, 8.051, 20.945], [7.006, 2.904, 14.2], [8.208, 2.716, 19.555], [7.834, 4.482, 11.02], [6.769, 8.997, 16.938], [1.724, 9.28, 16.233], [3.927, 2.648, 12.866], [2.77, 4.764, 17.312]]}, "structure_after_r2SCAN": {"cell_angstrom": [10.5, 10.5, 30.0], "elements": "O O O O Si O O Si Si Si O O Si O O O O Si Si O O O O O Si Si O Si O O O O O Si Si Si O Si Si Si Si O O O O O O Si O O O O O O O O O O Si Si Si O O Si O O Si O O O Si O O O O O Hf O O Hf O O O O Hf O O O O O O O Hf O Hf O Hf O O Hf O O Hf Hf Hf Hf O Hf Hf O O Hf O O Hf O O O O O O Hf Hf O Hf O O O O O Hf Hf Hf O O Hf O Hf O O Hf O O O Ba Ba Ba O O Rb O O O Ba Rb O O Ba Ba", "tags": "101101000001100010010001011001010111111110001101100101011110111010010001211112222122122111112211122211121112211212122121211121121212222212211222111111111111111", "positions_angstrom": [[2.421, 6.804, 10.553], [8.428, 9.501, 7.573], [1.222, 2.464, 9.776], [1.261, 3.587, 12.178], [6.46, 1.243, 6.096], [8.689, 7.618, 12.094], [7.334, 5.438, 5.813], [0.918, 10.482, 6.61], [5.293, 10.36, 8.341], [8.407, 6.592, 6.272], [3.147, 2.494, 6.179], [1.424, 6.169, 12.858], [7.361, 8.036, 11.411], [2.041, 4.934, 6.15], [6.105, 4.55, 8.063], [6.341, 0.931, 7.689], [5.244, 0.097, 9.936], [0.314, 2.493, 8.423], [7.405, 8.448, 8.268], [2.137, 9.884, 10.124], [0.814, 1.424, 7.333], [8.409, 8.034, 5.441], [5.873, 8.886, 7.88], [4.981, 3.754, 10.569], [0.693, 5.272, 7.017], [6.304, 0.263, 11.191], [6.262, 1.422, 12.344], [3.574, 0.929, 6.225], [9.287, 2.164, 8.816], [6.043, 7.595, 14.121], [3.861, 0.274, 7.7], [3.905, 0.093, 12.24], [2.281, 0.068, 5.712], [0.745, 9.427, 9.426], [2.434, 7.216, 12.154], [0.4, 5.049, 12.273], [5.579, 5.072, 13.367], [0.977, 6.556, 9.815], [9.091, 1.171, 10.101], [6.239, 4.406, 14.758], [2.484, 10.167, 11.713], [7.872, 6.982, 7.764], [10.147, 10.115, 5.662], [5.003, 0.852, 5.426], [6.632, 9.407, 11.951], [0.22, 7.972, 9.855], [0.218, 3.897, 7.682], [6.693, 1.483, 13.972], [1.548, 1.018, 12.053], [9.927, 5.966, 6.246], [1.153, 6.205, 8.245], [6.188, 6.86, 11.522], [7.592, 0.254, 5.436], [1.985, 8.758, 12.415], [3.555, 4.084, 8.19], [7.58, 0.807, 10.306], [3.873, 6.976, 12.786], [5.292, 1.234, 14.755], [0.794, 2.261, 11.359], [6.264, 4.364, 6.431], [5.463, 6.678, 12.991], [10.073, 10.429, 9.879], [0.183, 5.41, 10.651], [4.898, 4.13, 9.104], [9.683, 2.032, 11.373], [6.743, 2.852, 5.982], [3.355, 4.049, 6.564], [9.631, 4.859, 13.145], [0.94, 9.397, 7.814], [4.732, 4.597, 5.876], [8.635, 9.6, 5.964], [7.54, 8.403, 9.83], [4.56, 10.078, 22.639], [0.617, 1.412, 20.57], [7.192, 6.446, 18.789], [8.494, 10.127, 18.758], [9.887, 6.638, 20.288], [7.328, 1.331, 24.399], [2.03, 10.076, 22.433], [0.788, 3.078, 24.021], [7.328, 8.334, 24.41], [6.09, 4.636, 20.573], [7.328, 4.827, 24.405], [4.885, 4.832, 24.447], [4.854, 3.149, 20.314], [4.885, 8.326, 24.45], [4.564, 3.08, 22.634], [0.823, 8.121, 20.589], [5.972, 1.372, 20.099], [8.87, 5.043, 20.856], [3.27, 4.543, 20.761], [4.718, 3.297, 18.34], [6.033, 3.079, 24.028], [9.807, 10.077, 22.642], [5.131, 2.175, 16.775], [4.891, 3.823, 15.526], [8.301, 10.711, 16.488], [4.886, 1.33, 24.45], [7.279, 6.587, 22.45], [6.032, 10.078, 24.031], [3.574, 0.967, 16.978], [3.717, 8.102, 20.893], [1.387, 0.835, 17.213], [0.783, 6.579, 24.024], [1.649, 3.028, 20.281], [10.35, 10.052, 20.373], [8.713, 0.999, 20.856], [3.445, 8.328, 22.919], [6.028, 6.579, 24.031], [10.065, 1.255, 16.552], [1.646, 2.7, 18.268], [8.692, 8.33, 22.932], [7.017, 1.716, 17.108], [7.278, 10.08, 22.446], [5.846, 6.582, 20.188], [4.562, 6.58, 22.631], [10.14, 4.832, 24.452], [9.276, 8.89, 16.484], [2.082, 8.332, 24.397], [4.279, 6.267, 19.108], [9.808, 6.582, 22.638], [2.506, 6.687, 20.164], [7.164, 10.327, 20.391], [3.304, 1.797, 20.673], [3.448, 4.83, 22.916], [0.933, 10.088, 18.642], [9.681, 7.305, 18.414], [2.035, 3.081, 22.433], [6.236, 8.706, 19.625], [2.082, 4.825, 24.39], [7.807, 8.233, 18.125], [3.45, 1.329, 22.916], [8.696, 4.83, 22.93], [10.141, 1.33, 24.45], [9.811, 3.082, 22.638], [0.787, 10.076, 24.023], [0.923, 5.259, 19.904], [8.698, 1.33, 22.928], [2.081, 1.326, 24.387], [7.879, 0.565, 14.5], [0.694, 8.095, 17.097], [2.032, 6.585, 22.437], [10.139, 8.327, 24.454], [7.284, 3.084, 22.444], [3.717, 10.042, 19.441], [8.787, 7.153, 14.528], [4.405, 9.3, 15.212], [7.268, 5.265, 15.552], [2.16, 7.435, 18.317], [9.635, 3.874, 15.719], [0.808, 6.545, 15.988], [8.749, 8.508, 20.8], [7.005, 3.082, 14.102], [8.15, 3.198, 19.472], [7.711, 4.333, 11.368], [6.732, 9.27, 16.765], [1.73, 9.624, 16.153], [3.91, 2.682, 12.882], [2.838, 5.124, 17.216]]}, "run_times": ["melt and quench of 2 cells with the learned potential PET-MAD, 64 runs (159 atoms): 1,761 to 6,635 s each on 4 vCPUs (AMD EPYC, Intel Xeon).", "r²SCAN relaxation, 123 runs (159 atoms): 126 to 4,817 s each on 16 vCPUs (AMD EPYC, Intel Xeon).", "HSE06 single point, 4 runs (159 atoms): 655 to 1,001 s each on 16 vCPUs (Intel Xeon)."]}